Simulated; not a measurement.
{"formula": "Sc4Pt3Au", "space_group": "R-3m", "property": "electric field gradients and quadrupole couplings", "method": {"name": "r²SCAN", "program": "dft", "known_error": "These runs use's own PAW data, which differ from the ground state's."}, "notes": ["The gradients are for atoms at rest. Vzz is the tensor's principal value of largest size. A coupling is the size of eQVzz/h, for the isotope's tabulated quadrupole moment Q (Stone, IAEA, INDC(NDS)-0833, 2021). A site's number counts its element's sites in the structure's order.", "Spin–orbit coupling is left out, which can move the gradients at and beside Pt and Au. In our tests it moved some heavy elements' by next to nothing, and Bi's in Bi₂Se₃ by over half."], "caution": "Some of these results are doubtful; see the notes after them.", "structure": {"cell": {"a": 4.676, "c": 22.968}, "sites": [["Sc", "6c", 0, 0, 0.1231], ["Sc", "6c", 0, 0, 0.3735], ["Pt", "3a", 0, 0, 0], ["Pt", "6c", 0, 0, 0.2513], ["Au", "3b", 0, 0, 0.5]], "relaxed_in": "r²SCAN", "starting_structure": "a calculated one from the Alexandria database"}, "values": {"sites": {"Sc1": {"Vzz_1e21_V_per_m2": -0.46, "asymmetry": 0.0, "isotope": "45Sc", "quadrupole_coupling_size_MHz": 2.45, "highest_NQR_line_MHz": 0.524}, "Sc2": {"Vzz_1e21_V_per_m2": 0.56, "asymmetry": 0.0, "isotope": "45Sc", "quadrupole_coupling_size_MHz": 3.0, "highest_NQR_line_MHz": 0.642}, "Pt1": {"Vzz_1e21_V_per_m2": null}, "Pt2": {"Vzz_1e21_V_per_m2": -0.42, "asymmetry": 0.0}, "Au": {"Vzz_1e21_V_per_m2": -0.47, "asymmetry": 0.0, "Vzz_axis": "along c (towards a neighbouring Sc)", "isotope": "197Au", "quadrupole_coupling_size_MHz": 6.24, "highest_NQR_line_MHz": 3.12}}}, "ground_state": {"method": "r²SCAN", "program": "dft", "energy_above_hull_meV_per_atom": 13, "magnetic_order": "none"}, "notes_on_the_results": {"notes": ["In 10²¹ V/m², Vzz comes out as +0.56 (asymmetry 0.00) at Pt1. That isn't given as a value, since it changes much with the k-points.", "By Löwdin's projections in the DFT code, Au's d orbitals hold 9.60 electrons, and dxy + dx²−y² − (dxz + dyz)/2 − dz² is 0.00, with z along the axis of Vzz. These counts move charge from anions to cations, so they compare only between sites with like neighbours, and to about 0.03 electron. A positive imbalance makes Vzz more positive, but uneven p orbitals, which aren't counted, often outweigh it.", "The gradient at Pt2 is what is left of large parts that cancel.", "The gradient at Au is less sure than the known error says. Those of linear gold(I) were 11 to 38% too small, and those of square-planar gold(III) up to 1.9 mm/s off, most of all where the measured one is near zero.", "At Sc1, Sc2 and Pt2, a coarser mesh of k-points may change the gradient by up to a quarter, or by 0.04 × 10²¹ V/m² where it is small.", "We haven't compared a gradient at Pt2 with measurement, so the known error doesn't cover it."]}, "run_times": {"this_property": ["r²SCAN single point with electric field gradients (8 atoms, 2,916 k-points): 38 s on 4 vCPUs (Intel Xeon).", "r²SCAN single point with electric field gradients on a coarser k-mesh as a check (8 atoms, 1,372 k-points): 40 s on 4 vCPUs (Intel Xeon).", "r²SCAN single point (8 atoms, 784 k-points): 23 s on 4 vCPUs (AMD EPYC).", "Together these used 6.7 vCPU-minutes."]}}